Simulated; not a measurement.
{"formula": "KAgIrF6", "space_group": "P312", "property": "magnetic ordering temperature, exchange couplings and magnons", "method": {"name": "r²SCAN fit to collinear orders' energies, with a classical Monte Carlo", "program": "The DFT code and UppASD 6.0.2", "known_error": "On insulators in our tests, it came within a quarter of the measured ordering temperature for 8 of 17, and was mostly too high."}, "notes": ["These values belong to the calculated collinear order, which may well not be the real one, and another order would have others.", "The couplings are from the energies of collinear orders, with the relaxed crystal held. 14 runs were made, in cells of up to 36 atoms. The k-meshes have 32 to 75 points.", "The Curie–Weiss temperature is much rougher than an ordering temperature, and can have the wrong sign where couplings compete.", "With the same couplings, quantum spins S would have mean-field and Curie–Weiss temperatures (S + 1)/S times as large as these classical ones.", "The values leave out spin–orbit coupling.", "The remaining notes are on the crystal's structure and ground state.", "The magnetic orders were compared without spin–orbit coupling, which is strong on Ir, and can change which is lowest.", "r²SCAN can choose the wrong magnetic order, or give one to a crystal that really has none."], "caution": "Some of these results are doubtful; see the notes after them.", "values": {"neel_temperature_K": null}, "structure": {"cell": {"a": 5.986, "c": 5.115}, "sites": [["K", "1a", 0, 0, 0], ["Ag", "1d", "1/3", "2/3", 0.5], ["Ir", "1f", "2/3", "1/3", 0.5], ["F", "6l", 0.3968, 0.061, 0.7107]], "relaxed_in": "r²SCAN", "starting_structure": "a calculated one from the Alexandria database"}, "ground_state": {"method": "r²SCAN", "program": "dft", "energy_above_hull_meV_per_atom": 24, "magnetic_order": "antiferromagnetic", "kind_of_order_is_decided_in_this_method": false}, "notes_on_the_results": {"notes": ["Those differ slightly, which adds to the error of any difference between the runs, and can by itself fail a check.", "The fit is too poor for any of the figures below to be given as a value. Such a misfit comes from couplings of more than two spins, from orbitals that are filled differently in different orders, or from longer couplings than could be fitted.", "They are fitted to E = −Σ J e·e over pairs of unit vectors, so a positive J favours parallel spins. There are 4 couplings, out to 7.9 Å, which take in those of longer bonds. Of the couplings, 3 are too small to tell from none, and taken as none. The fit misses the energies by 10 meV per spin, where those energies span 34 meV per spin. The spins are Ir 1.0 μB, by the orders' net moments.", "The chief couplings in meV, each with the first atom's number of such neighbours and how their spins lie: Ir–Ir +11.9 (2 at 5.12 Å, opposed).", "All of one atom's couplings add up to: Ir −23.8 meV. In such a sum each counts as positive where it favours this order. In the model, parallel spins lie 24 meV per spin below this order, with the structure held.", "Cooled in UppASD, the model ends in a spiral or canted state, 24 meV per spin below this order. In that state the Ir–Ir pairs at 5.12 Å that are opposed in this order have a mean cosine of +1.00.", "In a classical Monte Carlo (UppASD) it is disordered even at a twenty-fifth of the 92 K of mean field, so no ordering temperature or magnons are given. Its couplings of over a twentieth of the strongest join the spins only into chains. The Curie–Weiss temperature is +92 K for these classical spins.", "The remaining notes are on the crystal's structure and ground state.", "The magnetic order is undecided, since the lowest states are too close to rank with confidence.", "Without a U, the gap in r²SCAN of a compound with moments on an open d shell can be several times too narrow.", "Spin–orbit coupling takes the ground state's largest spin moment from 0.51 to 0.28 μB."]}, "run_times": {"this_property": ["r²SCAN single point (18 atoms, 75 k-points, spin-polarised): 48 s on 4 vCPUs (Intel Xeon).", "r²SCAN single point, 12 runs (spin-polarised): from 11 s (18 atoms, 75 k-points) to 1.8 min (36 atoms, 36 k-points) on 16 vCPUs, summing to 10 min.", "r²SCAN single point (18 atoms, 75 k-points, spin-polarised): 29 s on 4 vCPUs (Intel Xeon).", "UppASD, classical Heisenberg Monte Carlo temperature scan with the model's ground state (2 spins and 2 couplings per cell, supercells of some thousands of spins): 20 s on 16 vCPUs (AMD EPYC).", "Together these used 3.0 vCPU-hours."]}}